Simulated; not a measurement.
{"formula": "C20H4F10O6", "space_group": "P2_1/c", "property": "point defect", "of": {"defect": "S on F's site", "site": ["F", "4e", 0.4558, 0.0914, 0.8471]}, "method": {"name": "r²SCAN+rVV10 supercell at one k-point, searched from several starting structures in PBEsol, corrected for its size, and set against HSE06's band edges", "program": "VASP 6.6.1, with our DFT code for the band edges and the permittivity, and pydefect 0.10.1 for the correction", "known_error": "Twenty-four acceptors' levels were 0.26 eV from measured ones on average, and mostly too deep; formation energies were 0.5 eV off for Schottky and Frenkel pairs, nearly all in halides, and a like calculation of neutral oxygen vacancies was 0.8 eV off."}, "notes": ["Charges from +1 to −1 were calculated, in a supercell of 160 atoms whose images lie 11.6 Å apart. There, at one mean-value k-point, away from Γ, VASP relaxed eleven defect structures with PBEsol, and then, with r²SCAN+rVV10, the best at each charge that the defect held. A relaxation stops, often at its first step in the second functional, once it is predicted to gain under 4 meV more in the first or 8 meV in the second, and that gain is counted. One that runs out of steps may have up to 50 meV left. The size correction (after Kumagai and Oba) uses a static permittivity of 2.4 to 3.2 by axis. Of three sites it is on the one that is lowest at a charge of −1, by 0.01 and 0.14 eV in PBEsol. Its other charges were started only there, and on another site its levels may differ. Of the five sites that F has, only three were calculated.", "The remaining notes are on the crystal's structure and ground state.", "In a crystal of molecules, the gap in r²SCAN+rVV10 was typically 35 to 45% narrower than by G₀W₀ in our tests."], "caution": "Some of these results are doubtful; see the notes after them.", "structure": {"cell": {"a": 5.846, "b": 9.977, "c": 16.893, "beta": 108.88}, "sites": [["C", "4e", 0.0089, 0.187, 0.381], ["C", "4e", 0.0348, 0.0758, 0.3355], ["C", "4e", 0.1468, 0.1993, 0.8831], ["C", "4e", 0.2023, 0.0779, 0.2932], ["C", "4e", 0.3144, 0.1983, 0.8411], ["C", "4e", 0.3433, 0.1906, 0.2957], ["C", "4e", 0.3313, 0.6954, 0.4229], ["C", "4e", 0.409, 0.6732, 0.9564], ["C", "4e", 0.4746, 0.1878, 0.1784], ["C", "4e", 0.4674, 0.5618, 0.984], ["H", "4e", 0.1483, 0.6741, 0.4228], ["H", "4e", 0.4552, 0.6175, 0.4574], ["O", "4e", 0.2757, 0.1854, 0.1282], ["O", "4e", 0.3141, 0.6881, 0.3353], ["O", "4e", 0.4704, 0.6908, 0.2369], ["F", "4e", 0.0997, 0.0327, 0.6674], ["F", "4e", 0.1219, 0.0927, 0.9272], ["F", "4e", 0.1469, 0.6847, 0.0768], ["F", "4e", 0.2314, 0.5305, 0.7515], ["F", "4e", 0.4558, 0.0914, 0.8471]], "relaxed_in": "r²SCAN+rVV10", "starting_structure": "a measured one from the Crystallography Open Database"}, "values": {"host_band_gap_eV": 4.66, "stable_charges": [1, 0, -1], "transition_levels": [{"charges": "+1/0", "above_valence_band_eV": 0.01, "below_conduction_band_eV": 4.64}, {"charges": "0/-1", "above_valence_band_eV": 2.58, "below_conduction_band_eV": 2.08}], "formation_energy_with_fermi_level_at_valence_band_top_eV": {"+1": 0.74, "0": 0.76, "-1": 3.34}, "formation_energy_with_fermi_level_in_mid_gap_eV": 0.76, "growth_for_these_energies": {"favours_the_defect": "most", "chemical_potentials_from_elements_at_0_K_eV": {"S": 0.0, "F": -2.54}, "in_equilibrium_with": ["the phases into which the crystal would decompose, in its place", "elemental C", "elemental S", "solid CF₄ from the Materials Project"]}, "unpaired_electrons": {"+1": 0, "0": 1, "-1": 0}, "capture_of_a_carrier": {"charge_before": -1, "captures": "hole", "zero_phonon_line_eV": 2.58, "relaxation_energy_eV": 0.22, "mean_phonon_energy_meV": 131, "huang_rhys_factor": null, "classical_barrier_to_nonradiative_capture_eV": 6.28, "emission_peak_if_radiative_eV": 2.36, "emission_width_at_300_K_eV": 0.4}}, "ground_state": {"method": "r²SCAN+rVV10", "program": "our DFT code", "energy_above_hull_meV_per_atom": 429, "magnetic_order": "none"}, "notes_on_the_results": {"notes": ["Aligned by the mean electrostatic potential, HSE06's valence-band top lies 0.49 eV below r²SCAN+rVV10's, and its conduction-band bottom 0.49 eV above r²SCAN+rVV10's, whose gap is 3.68 eV with the supercell's settings. Unless it is said below, a deep level stays put while those edges move, so its depth changes by that edge's shift.", "At a charge of −1, it has 1 C at 1.71 Å, where F had 1 C at 1.33 Å, and lies 0.6 Å off the site. At a charge of 0, with one unpaired electron and 43% of the atoms' spin on one S, it has 1 C at 1.68 Å, where F had 1 C at 1.33 Å, and lies 0.7 Å off the site. At a charge of +1, it has 1 C at 1.65 Å, where F had 1 C at 1.33 Å, and lies 0.8 Å off the site.", "These energies put the crystal 429 meV per atom above its competing phases of other formulas, so it is taken as level with them, which narrows the chemical potentials' range or fixes them.", "At a charge of −1 the defect can capture a hole from the valence-band top, which frees 2.58 eV. The atoms then move, by 6.0 amu^½ Å in mass-weighted distance, and give 0.22 eV to phonons, so the emission peaks at 2.36 eV. Of that relaxation, 0.08 eV is the correction for the cell's size, mostly for the ions' polarisation beyond it. The motion and its forces are only those within the cell. By the forces that set off that motion, the phonons' mean energy is 131 meV, and so the Huang–Rhys factor is 1.7. That makes the band 0.40 eV wide at half its height in the cold, and 0.40 eV at 300 K. The two states' parabolas cross 6.3 eV up, which is the classical barrier to capture without light. Any error in HSE06's gap passes into these energies. Stiff modes rule the phonons' mean energy, and far softer ones the atoms' motion, so that Huang–Rhys factor can't be trusted. The hole is taken from its band's edge, though by this method it first traps itself in this crystal, by perhaps 0.24 eV, which would lower the zero-phonon line by as much. In our tests in GaN, this method's emission peaks were 0.15 to 0.9 eV too low.", "F₂, H₂ and O₂ are taken as no richer than at 1000 K and 1 bar, and all else is at 0 K. With the Fermi level less than 1.32 eV below the conduction-band bottom its energy is below zero, so it would form until it had pushed the Fermi level back. No growth is in equilibrium with so unstable a crystal. Its own atoms' chemical potentials are on average 0.43 eV higher than those that are used, and one element's may be many times that, which would shift the formation energies, but not the levels. The supercell's shape and volume were held, and the strain around this S reaches its images, so the formation energies may be too high or too low.", "The level (+1/0) lies inside r²SCAN's own valence band, and would leave the gap if it moved with that edge to HSE06's. The level (+1/0) lies so near the valence-band top that the charge +1 may not be stable. By this method, the last hole at a charge of +1 is bound hardly more deeply, if at all, than one that traps itself in the perfect crystal, which gains perhaps 0.24 eV with its self-interaction avoided. So it may belong or pass to the host, and that charge may not be stable. Only the nearest neighbours are listed, so longer bonds may be left out. HSE06 often makes so wide a gap too narrow, by a few tenths of an eV or, in the widest, by over 2 eV, so levels may lie further from one edge or both than is given, and one just inside the true gap may be missed. The edges' error also passes into the formation energies of charged states, and of those with a shallow or localised carrier.", "The remaining notes are on the crystal's structure and ground state.", "Its volume ends 5% smaller than in the measured structure from which it began. The calculation leaves out thermal and zero-point expansion."]}, "run_times": {"this_property": ["Our DFT code, r²SCAN single point, 2 runs (80 atoms): 10 s (12 k-points) and 39 s (48 k-points) on 16 vCPUs (Intel Xeon).", "Our DFT code, r²SCAN single point with band energies, 3 runs (80 atoms): from 29 s (12 k-points, bands at 20 k-points) to 36 s (12 k-points, bands at 46 k-points) on 16 vCPUs (Intel Xeon), summing to 94 s.", "Our DFT code, HSE06 single point with band energies (80 atoms, 6 k-points, bands at 1 k-point): 3.0 min on 32 vCPUs (Intel Xeon).", "Our DFT code, r²SCAN DFPT Γ-point phonons, permittivity and Born charges with their ground state (80 atoms, 12 k-points, further k-points of its own for the field's response): 7.8 min on 16 vCPUs (Intel Xeon).", "pydefect, finite-size charge corrections, 11 runs: 2 to 4 s each on 4 vCPUs (AMD EPYC), summing to 25 s.", "Its runs, timed or not, include those on the perfect crystal, and any on an element, but not those behind its hull of competing phases."]}}